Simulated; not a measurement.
{"formula": "Mg3Pd7As4", "space_group": "C2/m", "property": "relaxed structure and formation energy", "method": {"name": "r²SCAN", "program": "dft", "known_error": "On compounds other than oxides and halides in our tests, it missed measured formation enthalpies by 0.06 eV per atom and volumes by 1.6% on average. Its competing phases and elements may have used any of our builds. Put on one zero, their energies agreed within 0.13 meV per atom in nine of ten, but about one magnetic run in fifty ended in another state."}, "notes": ["A learned potential took the relaxation's first steps, and DFT finished it. No distortion of lower symmetry was looked for, except any that an order of spins or orbitals brings, so the crystal may be unstable against one.", "The hull is built from a list of measured and predicted phases of these elements, in the same method. Most of those were relaxed by a learned potential and then loosely by DFT, which in a few left the potential's cell as it was.", "In our tests the cohesive energies of 22 transition metals missed by 0.4 eV per atom on average, and a compound carries its elements' errors in proportion.", "The states at the Fermi level are averaged over about 0.1 eV.", "A label such as Mg1 counts that element's sites, in the structure's order.", "The formation energy is relative to hcp Mg, fcc Pd (ferromagnetic in r²SCAN, unlike the real metal; the moments lower that metal by about 10 meV per Pd atom) and black As (not its usual form).", "Our list of phases has no other structure of this formula, so none was compared."], "values": {"formation_energy_eV_per_atom": -0.518, "energy_above_hull_meV_per_atom": 43, "cohesive_energy_eV_per_atom": 3.76, "band_gap_eV": 0.0, "states_at_fermi_level_per_eV_per_atom": 0.36, "unenhanced_sommerfeld_coefficient_mJ_per_K2_per_mol_of_atoms": 0.85, "density_g_per_cm3": 7.97, "volume_Å3_per_atom": 16.62, "magnetic_order": "none", "dimensions_of_bonding": 3, "is_polar": false, "nearest_neighbours_Å": {"Pd–As": 2.46, "Mg–Pd": 2.77, "Mg–As": 2.78}, "neighbours": {"Mg1": "6 As (2 at 2.78 and 4 at 3.10 Å) and 6 Pd (2 at 2.79 and 4 at 2.89 Å) [MgAs₆ octahedron, uneven bonds, angles 79 to 101°]", "Mg2": "9 Pd at 2.77 to 3.03 Å and 4 As (2 at 3.03, 1 at 3.35 and 1 at 3.42 Å) [2 more As at 3.74 Å]", "Pd1": "2 As at 2.46 Å (180° apart), 4 Mg at 2.78 Å and 6 Pd (2 at 2.86 and 4 at 3.09 Å)", "Pd2": "3 As (1 at 2.49 and 2 at 2.54 Å), 3 Mg (1 at 2.79 and 2 at 2.86 Å) and 4 Pd (3 at 2.86 and 1 at 3.05 Å) [1 more As at 3.38 Å]", "Pd3": "4 As (1 at 2.51, 1 at 2.54 and 2 at 2.64 Å), 3 Mg (2 at 2.77 and 1 at 3.03 Å) and 4 Pd (1 at 2.93, 1 at 3.05 and 2 at 3.06 Å)", "Pd4": "4 As (2 at 2.57, 1 at 2.60 and 1 at 3.39 Å), 4 Mg (1 at 2.78, 2 at 2.89 and 1 at 3.03 Å) and 5 Pd (2 at 2.86, 1 at 2.93 and 2 at 3.09 Å)", "As1": "6 Pd at 2.46 to 2.64 Å and 3 Mg (1 at 2.78 and 2 at 3.03 Å)", "As2": "6 Pd (5 at 2.49 to 2.60 and 1 at 3.39 Å) and 3 Mg (2 at 3.10 and 1 at 3.35 Å)"}, "shortest_distances_of_other_pairs_Å": {"Mg–Mg": 3.63}, "lowest_mixture_of_other_formulas": [{"formula": "Mg2Pd5As", "space_group": "Pbam", "share_of_atoms": 0.571, "formation_energy_eV_per_atom": -0.615, "structure_is_from": "Alexandria"}, {"formula": "PdAs2", "space_group": "Pa-3", "share_of_atoms": 0.214, "formation_energy_eV_per_atom": -0.345, "structure_is_from": "the Materials Project"}, {"formula": "MgPdAs", "space_group": "I4/mmm", "share_of_atoms": 0.214, "formation_energy_eV_per_atom": -0.636, "structure_is_from": "our own calculations"}], "energy_above_that_mixture_meV_per_atom": 43}, "structure": {"cell": {"a": 14.281, "b": 4.2, "c": 8.513, "beta": 114.3}, "sites": [["Mg", "2a", 0, 0, 0], ["Mg", "4i", 0.3616, 0, 0.3771], ["Pd", "2c", 0, 0, 0.5], ["Pd", "4i", 0.1424, 0, 0.8538], ["Pd", "4i", 0.2693, 0, 0.6405], ["Pd", "4i", 0.4934, 0, 0.7618], ["As", "4i", 0.1168, 0, 0.3539], ["As", "4i", 0.3335, 0, 0.9661]], "relaxed_in": "r²SCAN", "before_relaxation": {"source": "a calculated one from the Alexandria database", "space_group": "C2/m", "cell": {"a": 14.368, "b": 4.23, "c": 8.537, "beta": 113.42}, "sites": [["Mg", "2a", 0, 0, 0], ["Mg", "4i", 0.3625, 0, 0.377], ["Pd", "2c", 0, 0, 0.5], ["Pd", "4i", 0.141, 0, 0.8522], ["Pd", "4i", 0.2688, 0, 0.6387], ["Pd", "4i", 0.4918, 0, 0.7637], ["As", "4i", 0.1178, 0, 0.3516], ["As", "4i", 0.3324, 0, 0.9652]]}}, "notes_on_the_results": {"notes": ["Through its 6 As, Mg1 shares faces with 4 Pd, edges with 2 Mg and 6 Pd, and corners with 10 Mg (Mg–As–Mg 98 to 130°) and 12 Pd. Through its 4 As, Mg2 shares a face with 1 Pd, edges with 2 Mg and 3 Pd, and corners with 7 Mg (Mg–As–Mg 88 to 130°) and 15 Pd. Through its 2 to 4 As, each Pd shares faces with 0 to 2 Mg and 0 to 1 Pd, edges with 0 to 4 Mg and 0 to 2 Pd, and corners with 4 to 8 Mg and 10 to 15 Pd (Pd–As–Pd 68 to 159°).", "The relaxed crystal is itself among the listed phases, one from Alexandria.", "No lower state came from starting with parallel spins."]}, "run_times": {"relaxation_and_ground_state": ["The learned potential PET-MAD, first guess at the structure, which DFT may not use (14 atoms): 12 s on 4 vCPUs (AMD EPYC).", "r²SCAN single point, 2 runs (14 atoms): 13 s (144 k-points, light settings) and 23 s (48 k-points, spin-polarised) on 4 vCPUs (AMD EPYC).", "r²SCAN single point, 3 runs (14 atoms): from 10 s (144 k-points, spin-polarised, light settings) to 16 s (441 k-points) on 16 vCPUs (AMD EPYC), summing to 38 s.", "r²SCAN relaxation (14 atoms, 200 k-points, 6 steps): 18 s on 16 vCPUs (AMD EPYC).", "r²SCAN single point with band energies (14 atoms, 200 k-points, bands at 283 k-points): 27 s on 16 vCPUs (AMD EPYC).", "Together these used 25 vCPU-minutes."]}}